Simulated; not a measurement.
{"formula": "LaRhSe", "space_group": "P3m1", "property": "optical response and colour of a metal", "method": {"name": "r²SCAN", "program": "dft", "known_error": "In our tests on 21 metals, its reflectance near 633 nm missed the measured one by 4 percentage points in the median, but by 19 to 28 in copper, TiN and AuAl₂, and in an earlier test by 38 in VN."}, "notes": ["The spectrum is that of independent particles, without local fields or spin–orbit coupling. The free electrons' damping isn't calculated, but taken as 0.1 eV. The transitions between bands are smeared by 0.1 eV, and their lifetimes, which would smooth peaks and dips, are left out.", "A reflectance is a flat surface's at normal incidence, and the colour is that of its mirror reflection in daylight. They and ε are means over polarisations. The film is free-standing and has that mean ε, and the sunlight is AM1.5G. The sphere is far smaller than the wavelength, and a value for a range is a mean over photon energy. The dip is the lowest clear local minimum from 390 to 750 nm, and its place is only rough.", "r²SCAN misplaces the f levels of La, so the transitions from or to them are unreliable.", "The lowest plasmon is taken as the first energy at which ε₁ rises through zero with an ε₂ under 2, or under 5 if that zero is sharp. The strongest peak of energy loss can lie far higher. Over 8 eV ε₁ often grazes zero, so the plasmon can be many eV wide, and another zero could have counted. Its energy hasn't been tested against measurement."], "structure": {"cell": {"a": 4.361, "c": 3.925}, "sites": [["La", "1a", 0, 0, 0], ["Rh", "1b", "1/3", "2/3", 0.4748], ["Se", "1c", "2/3", "1/3", 0.5085]], "relaxed_in": "r²SCAN", "starting_structure": "a calculated one from the Alexandria database"}, "values": {"unscreened_plasma_energy_of_free_electrons_eV": 1.57, "least_unscreened_plasma_energy_over_polarisations_eV": 1.1, "polarisation_of_plasmon_and_onset": "across c", "lowest_plasmon_eV": 13.04, "interband_onset_eV": null, "reflectance_percent": {"450 nm": 39, "550 nm": 46, "633 nm": 49, "650 nm": 49}, "permittivity_at_633_nm": {"ε1": 11, "ε2": 16}, "dip_in_reflectance": {"wavelength_nm": 400, "reflectance_percent": 37}, "interband_ε2": {"0.5 eV": 4.8, "0.75 eV": 4.6, "1 eV": 4.7, "1.25 eV": 19, "1.5 eV": 20, "2 eV": 17, "3 eV": 11, "5 eV": 7.8}, "colour_CIELAB": {"L*": 74, "a*": 1, "b*": 9, "C*": 9}, "sunlight_absorbed_by_an_opaque_piece_percent": 55, "daylight_through_a_10_nm_film_percent": 29, "width_of_hyperbolic_range_eV": 0.0, "absorption_of_a_small_sphere_in_water_um2_per_um3": {"400 to 700 nm": 14, "700 to 1350 nm": 2.6}, "mean_interband_ε2_from_800_to_2500_nm": 10}, "ground_state": {"method": "r²SCAN", "program": "dft", "energy_above_hull_meV_per_atom": 110, "magnetic_order": "none"}, "notes_on_the_results": {"notes": ["The free electrons' plasma energy is 1.57 eV (1.8 across c and 1.1 along c). The plasmon is given for light polarised across c, where the crystal conducts best. That polarisation's ε₁ first rises through zero at 0.38 eV, but with an ε₂ of 13 that is too damped to count as a plasmon. The lowest zero that is sharp, or has little loss, is the plasmon at 13.04 eV.", "Up to 8 eV, the mean ε₂ of the transitions between bands has a local peak of 20 at 1.5 eV. For light polarised across c, the ε₂ of the transitions between bands is already over 1 at 0.3 eV, the lowest energy that is looked at, so no onset is given. A clear window, in which it stays under 1 just above the plasmon, is looked for only where the plasmon lies under 5 eV.", "At 633 nm, by axis, ε is 17 + 17i across c and −3.0 + 15i along c. Depending on the polarisation, it reflects 47% across c and 53% along c, a contrast of 6 points.", "The absorption of a small sphere of it in water has no strong, clear peak between 0.5 and 5 eV, but rises to 51 μm² per μm³ by 5 eV. The sphere's plasmon needs ε₁ near −3.5 and a small ε₂.", "From 1.64 eV to 2.45 eV, ε₁ is negative for one polarisation and positive for another, and that is the widest of several such stretches. But to count as hyperbolic it has to be larger in size than ε₂ in both, and no such range is 0.05 eV wide. Within that stretch it comes nearest at 2.20 eV, where ε is 11 + 17i across c and −2.7 + 10i along c."]}, "run_times": {"this_property": ["r²SCAN single point with independent-particle optics (3 atoms, 1,125 k-points, 60 bands, k·p interpolation between the k-points): 38 s on 4 vCPUs (AMD EPYC)."]}}